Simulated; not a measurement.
{"formula": "Hf3Ge2", "space_group": "P4/mbm", "property": "formation and cohesive energy", "units": {"formation energy": "eV per atom", "cohesive energy": "eV per atom"}, "notes": ["These energies are for 0 K, without zero-point motion, and without spin–orbit coupling unless their method names it.", "The starting structure is a calculated one from the Materials Project, with 10 atoms in the primitive cell.", "A method without structure_from relaxed the crystal itself. Its time sums all of its runs on this crystal, with any search of magnetic orders. A method with structure_from starts from that ground state, whose runs its time leaves out, and so does one with relaxed_again_from, which then relaxes the crystal by its own method. Runs on elements and free atoms, which many crystals share, are mostly left out too. Machines differ, so like runs' times can differ severalfold. K-points are counted before symmetry."], "notes_on_several_methods": [{"methods": ["r²SCAN in our DFT code", "r²SCAN in VASP 6.6.1", "r²SCAN+rVV10", "r²SCAN+rVV10, corrected for spin–orbit coupling", "r²SCAN, corrected for spin–orbit coupling"], "note": "In tests, the formation energies of hafnium's oxides and nitrides differed by up to 0.07 eV per atom between programs that used the same functional."}], "calculated": {"learned potentials": [{"method": "MACE-MPA-0 (a learned potential that was trained on PBE), at its own relaxed structure and not DFT's", "program": "UPET 0.3.1; MACE 0.3.16; ASE 3.30", "values": {"formation energy": -0.706}, "vCPU_hours": 0.32, "longest_run": "The learned potentials MACE-MPA-0, PET-MAD, PET-OMat and PET-OMATPES, relaxation in each (36 atoms): 38 s on 4 vCPUs (AMD EPYC)", "time_is_shared_with": ["PET-MAD", "PET-OMATPES", "PET-OMat"]}, {"method": "PET-MAD (a learned potential that was trained on r²SCAN), at its own relaxed structure and not DFT's", "program": "UPET 0.3.1; MACE 0.3.16; ASE 3.30", "values": {"formation energy": -0.754}, "vCPU_hours": 0.32, "longest_run": "The learned potentials MACE-MPA-0, PET-MAD, PET-OMat and PET-OMATPES, relaxation in each (36 atoms): 38 s on 4 vCPUs (AMD EPYC)", "time_is_shared_with": ["PET-OMATPES", "PET-OMat", "MACE-MPA-0"]}, {"method": "PET-OMat (a learned potential that was trained on PBE), at its own relaxed structure and not DFT's", "program": "UPET 0.3.1; MACE 0.3.16; ASE 3.30", "values": {"formation energy": -0.695}, "vCPU_hours": 0.32, "longest_run": "The learned potentials MACE-MPA-0, PET-MAD, PET-OMat and PET-OMATPES, relaxation in each (36 atoms): 38 s on 4 vCPUs (AMD EPYC)", "time_is_shared_with": ["PET-MAD", "PET-OMATPES", "MACE-MPA-0"]}, {"method": "PET-OMATPES (a learned potential that was trained on r²SCAN), at its own relaxed structure and not DFT's", "program": "UPET 0.3.1; MACE 0.3.16; ASE 3.30", "values": {"formation energy": -0.77}, "vCPU_hours": 0.32, "longest_run": "The learned potentials MACE-MPA-0, PET-MAD, PET-OMat and PET-OMATPES, relaxation in each (36 atoms): 38 s on 4 vCPUs (AMD EPYC)", "time_is_shared_with": ["PET-MAD", "PET-OMat", "MACE-MPA-0"]}], "the local density approximation": [{"method": "LDA", "program": "our DFT code", "notes": ["Its PAW files were made for PBE, and in tests two programs' LDA formation energies typically differed by 0.01 eV per atom, and by 0.02 in oxides."], "values": {"formation energy": -0.784}, "vCPU_hours": 0.079, "longest_run": "Our DFT code, LDA single point with band energies (10 atoms, 252 k-points, bands at 138 k-points): 18 s on 4 vCPUs (AMD EPYC)"}], "GGAs": [{"method": "AM05", "program": "VASP 6.6.1", "values": {"formation energy": -0.776}}, {"method": "BLYP", "program": "our DFT code", "values": {"formation energy": -0.516}, "vCPU_hours": 0.27, "longest_run": "Our DFT code, BLYP single point (20 atoms, 96 k-points, spin-polarised, light settings): 31 s on 4 vCPUs (AMD EPYC)"}, {"method": "PBE", "program": "VASP 6.6.1", "values": {"formation energy": -0.69}}, {"method": "PBE", "program": "our DFT code", "values": {"formation energy": -0.69}, "vCPU_hours": 0.084, "longest_run": "Our DFT code, PBE single point with band energies (10 atoms, 224 k-points, bands at 138 k-points): 19 s on 4 vCPUs (AMD EPYC)"}, {"method": "PBEsol", "program": "our DFT code", "values": {"formation energy": -0.771}, "vCPU_hours": 0.31, "longest_run": "Our DFT code, PBEsol single point (20 atoms, 96 k-points, spin-polarised, light settings): 28 s on 4 vCPUs (AMD EPYC)"}, {"method": "PBEsol", "program": "VASP 6.6.1", "values": {"formation energy": -0.768}}, {"method": "revPBE", "program": "our DFT code", "values": {"formation energy": -0.664}, "vCPU_hours": 0.17, "longest_run": "Our DFT code, revPBE single point with band energies (10 atoms, 224 k-points, bands at 138 k-points): 36 s on 4 vCPUs (AMD EPYC)"}, {"method": "RPBE", "program": "our DFT code", "values": {"formation energy": -0.654}, "vCPU_hours": 0.19, "longest_run": "Our DFT code, RPBE single point with band energies (10 atoms, 224 k-points, bands at 138 k-points): 19 s on 4 vCPUs (AMD EPYC)"}], "GGAs with dispersion forces": [{"method": "BEEF-vdW", "program": "VASP 6.6.1", "values": {"formation energy": -0.651}}, {"method": "optB86b-vdW", "program": "VASP 6.6.1", "values": {"formation energy": -0.725}}, {"method": "optB88-vdW", "program": "VASP 6.6.1", "values": {"formation energy": -0.667}}, {"method": "PBE+D3", "program": "our DFT code", "values": {"formation energy": -0.765}, "vCPU_hours": 0.36, "longest_run": "Our DFT code, PBE+D3 single point (20 atoms, 96 k-points, spin-polarised, light settings): 44 s on 4 vCPUs (AMD EPYC)"}, {"method": "rev-vdW-DF2", "program": "VASP 6.6.1", "values": {"formation energy": -0.709}}, {"method": "revPBE+D3", "program": "our DFT code", "values": {"formation energy": -0.805}, "vCPU_hours": 0.42, "longest_run": "Our DFT code, revPBE+D3 single point (20 atoms, 96 k-points, spin-polarised, light settings): 48 s on 4 vCPUs (AMD EPYC)"}, {"method": "rVV10", "program": "VASP 6.6.1", "values": {"formation energy": -0.603}}, {"method": "vdW-DF-cx", "program": "VASP 6.6.1", "values": {"formation energy": -0.761}}, {"method": "vdW-DF2", "program": "VASP 6.6.1", "values": {"formation energy": -0.429}}, {"method": "vdW-DF3-opt2", "program": "VASP 6.6.1", "values": {"formation energy": -0.714}}, {"method": "BEEF-vdW, with its ensemble's spread", "program": "VASP 6.6.1", "relaxed_again_from": "r²SCAN", "uncertainty_of_the_calculation": {"formation energy": 0.14}, "values": {"formation energy": -0.651}}], "meta-GGAs": [{"method": "LAK", "program": "VASP 6.6.1", "values": {"formation energy": -0.677}}, {"method": "MS2", "program": "VASP 6.6.1", "values": {"formation energy": -0.761}}, {"method": "OFR2", "program": "VASP 6.6.1", "notes": ["In our tests this functional took one or more elements, which it isn't run on, to energies that seem too low by over 0.1 eV per atom. A compound could do the same."], "values": {"formation energy": -0.721}}, {"method": "revTPSS", "program": "VASP 6.6.1", "notes": ["In our tests this functional took one or more elements, which it isn't run on, to energies that seem too low by over 0.1 eV per atom. A compound could do the same."], "values": {"formation energy": -0.842}}, {"method": "r²SCAN", "program": "our DFT code", "values": {"formation energy": -0.759, "cohesive energy": 6.13}, "vCPU_hours": 0.62, "longest_run": "Our DFT code, r²SCAN single point (20 atoms, 96 k-points, spin-polarised, light settings): 20 s on 16 vCPUs (AMD EPYC)"}, {"method": "r²SCAN", "program": "VASP 6.6.1", "values": {"formation energy": -0.773, "cohesive energy": 6.18}}, {"method": "r²SCAN", "program": "ABINIT 10.8.3", "values": {"formation energy": -0.763}}, {"method": "r²SCAN+D3", "program": "our DFT code", "values": {"formation energy": -0.795}, "vCPU_hours": 0.7, "longest_run": "Our DFT code, r²SCAN+D3 relaxation (10 atoms, 192 k-points, spin-polarised, 5 steps): 31 s on 16 vCPUs (AMD EPYC)"}, {"method": "r²SCAN+D4", "program": "our DFT code", "values": {"formation energy": -0.768}, "vCPU_hours": 0.69, "longest_run": "Our DFT code, r²SCAN+D4 single point (10 atoms, 180 k-points, spin-polarised, light settings): 27 s on 16 vCPUs (Intel Xeon)"}, {"method": "r²SCAN+rVV10", "program": "our DFT code", "values": {"formation energy": -0.79, "cohesive energy": 6.43}, "vCPU_hours": 0.79, "longest_run": "Our DFT code, r²SCAN+rVV10 relaxation (10 atoms, 192 k-points, spin-polarised, 5 steps): 42 s on 16 vCPUs (AMD EPYC)"}, {"method": "r²SCAN-L", "program": "VASP 6.6.1", "notes": ["In our tests this functional took one or more elements, which it isn't run on, to energies that seem too low by over 0.1 eV per atom. A compound could do the same."], "values": {"formation energy": -0.659}}, {"method": "SCAN", "program": "VASP 6.6.1", "values": {"formation energy": -0.759}}, {"method": "r²SCAN+rVV10, corrected for spin–orbit coupling", "program": "our DFT code", "structure_from": "r²SCAN+rVV10", "spin_orbit_shift_from": {"formation energy": "r²SCAN+rVV10+SOC in our DFT code", "cohesive energy": "r²SCAN+rVV10+SOC in our DFT code"}, "values": {"formation energy": -0.792}, "vCPU_hours": 0.15, "longest_run": "Our DFT code, r²SCAN+rVV10+SOC single point with density of states (10 atoms, 108 k-points, 864-point k-mesh for the density of states): 33 s on 16 vCPUs (Intel Xeon)"}, {"method": "r²SCAN, corrected for spin–orbit coupling", "program": "our DFT code", "structure_from": "r²SCAN", "spin_orbit_shift_from": {"formation energy": "r²SCAN+SOC in our DFT code", "cohesive energy": "r²SCAN+SOC in our DFT code"}, "values": {"formation energy": -0.761}, "vCPU_hours": 0.13, "longest_run": "Our DFT code, r²SCAN+SOC single point with density of states (10 atoms, 108 k-points, 864-point k-mesh for the density of states): 29 s on 16 vCPUs (AMD EPYC)"}], "hybrid functionals": [{"method": "B3LYP", "program": "our DFT code", "values": {"formation energy": -0.611}, "vCPU_hours": 1.6, "longest_run": "Our DFT code, B3LYP relaxation (10 atoms, 64 k-points, 5 steps): 3.9 min on 16 vCPUs (AMD EPYC)"}, {"method": "HSE06", "program": "our DFT code", "values": {"formation energy": -0.78}, "vCPU_hours": 1.5, "longest_run": "Our DFT code, HSE06 relaxation (10 atoms, 64 k-points, 4 steps): 3.4 min on 16 vCPUs (Intel Xeon)"}, {"method": "HSE06", "program": "VASP 6.6.1", "values": {"formation energy": -0.767}}, {"method": "HSE06+D3", "program": "our DFT code", "values": {"formation energy": -0.889}, "vCPU_hours": 1.9, "longest_run": "Our DFT code, HSE06+D3 relaxation (10 atoms, 64 k-points, 6 steps): 4.4 min on 16 vCPUs (Intel Xeon)"}, {"method": "HSEsol", "program": "our DFT code", "values": {"formation energy": -0.829}, "vCPU_hours": 1.3, "longest_run": "Our DFT code, HSEsol relaxation (10 atoms, 64 k-points, 5 steps): 2.8 min on 16 vCPUs (AMD EPYC)"}, {"method": "PBE0", "program": "our DFT code", "values": {"formation energy": -0.779}, "vCPU_hours": 2.1, "longest_run": "Our DFT code, PBE0 relaxation (10 atoms, 64 k-points, 4 steps): 5.6 min on 16 vCPUs (Intel Xeon)"}, {"method": "r²SCAN0", "program": "our DFT code", "values": {"formation energy": -0.821}, "vCPU_hours": 2.1, "longest_run": "Our DFT code, r²SCAN0 relaxation (10 atoms, 64 k-points, 4 steps): 5.8 min on 16 vCPUs (Intel Xeon)"}, {"method": "r²SCANh", "program": "our DFT code", "values": {"formation energy": -0.787}, "vCPU_hours": 1.4, "longest_run": "Our DFT code, r²SCANh relaxation (10 atoms, 64 k-points, 4 steps): 3.0 min on 16 vCPUs (AMD EPYC)"}, {"method": "HSE06, corrected for spin–orbit coupling", "program": "our DFT code", "structure_from": "HSE06", "spin_orbit_shift_from": {"formation energy": "r²SCAN+SOC in our DFT code"}, "values": {"formation energy": -0.782}, "vCPU_hours": 0.089, "longest_run": "Our DFT code, r²SCAN+SOC single point with density of states (10 atoms, 108 k-points, 864-point k-mesh for the density of states): 20 s on 16 vCPUs (AMD EPYC)"}], "the RPA": [{"method": "RPA", "program": "VASP 6.6.1", "structure_from": "r²SCAN", "uncertainty_of_the_calculation": {"formation energy": 0.03, "cohesive energy": 0.16}, "notes": ["The RPA's orbitals, r²SCAN's and not PBEsol's, were chosen here partly because they matched measured energies and volumes slightly better, in tests that may have included this crystal."], "values": {"formation energy": -0.7, "cohesive energy": 6.05}}]}, "without_a_value": [{"methods": ["AFQMC on cohesion, on r²SCAN in our DFT code"], "why": "Our set-up doesn't run it: AFQMC isn't set up for Hf, for want of an atomic dataset with which its Hartree–Fock and RPA parts are known to be sound."}, {"methods": ["diffusion Monte Carlo on cohesion, on r²SCAN in our DFT code"], "why": "Our set-up doesn't run it: This tool has no energy for a free atom of Hf."}]}